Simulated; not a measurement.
{"fragment": "I", "formula": "I", "covered_by": "dmpd*, 2 in the cell, or 1.3 a nm²", "abbreviations": {"dmpd": "2,4-dimethylpentadienyl, C7H11"}, "face": "Ru(0001)", "about": "Part of a network of reactions for the thermal atomic layer deposition of Ru on itself. The slab was cut from the crystal at rev-vdW-DF2's lattice (a = 2.711, c = 4.276 Å), and is 6.4 Å thick, with its lowest 50% of atoms held. In rev-vdW-DF2's tests of this slab with Cl, CO and an adatom, a finer k-mesh than the energies' moved an energy of adsorption by up to 0.01 eV (0.5%), a wider cell (where the site was the same) by 0.01 eV (0.6%), and more held layers by 0.07 eV (3.3%), where the percentages are of those energies' mean size.", "method": "Plane-wave PAW DFT in our DFT code. rev-vdW-DF2 made the structures and vibrations, from starts that learned potentials proposed, and r²SCAN+rVV10, optB88-vdW and RPBE are single points on those structures. optB88-vdW is close kin to rev-vdW-DF2, so their agreement shows little. RPBE has no dispersion, so it binds large fragments too weakly, to the slab and to each other. A star marks what is adsorbed. Energies are electronic, with no zero-point energy unless they say so. PET-MAD ran with D3 dispersion. The slab is Ru100, with its lowest 50 atoms held, in a cell of 1.59 nm² by 25 Å, with a dipole correction. Its k-mesh is 2×2 shifted for structures and 3×3 shifted for energies, which are extrapolated from a Gaussian smearing of 0.2 eV. Each energy had a search for lower electronic states. rev-vdW-DF2's also tested for a magnet, and the other methods have spin only where it found one. In a bond or a structure the slab's atoms are marked (s) and the layer's (l), and z is from the slab's highest atom under the layer alone. Atoms count as bonded within 1.22 times the sum of their covalent radii plus 0.1 Å, and hollows of different stacking aren't told apart. Wavenumbers are with the slab held still, so by the reduced mass the stretch of a bond to one of its atoms is too low, by up to about half where that atom is much the lighter. The layer is held still too, so the stretch of a heavy atom's bond to one of its light atoms can be several times too low. The layer's copies are spectators, and whatever the equation names is added to them. Every structure has that same count, which stay whole on the slab but are arranged anew, and its energy is taken against the layer alone, as its own search arranged it, which needn't be the lowest way. What is added can squeeze the spectators into the rest of a small cell, which can cost more than on a wide face at this coverage. Only a metal atom that is added, bare or in a complex, may bond to spectators, and not if one of its ligands is their like. Any other bond to one counts as another species, and so as another step. Whether such a layer would form, or last at a process's temperature, isn't tested here.", "the_layer_alone_in_rev-vdW-DF2": {"copies_by_their_bonds": {"C to 1 Ru (×3); C to 3 Ru (×2); H to 1 Ru": 2}}, "known_errors": ["Against 9 binding energies of H, O and small molecules on Ru, Rh and Ir, derived from measurements, the mean absolute error was 0.33 eV (29% of the mean size) in rev-vdW-DF2, 0.49 (43%) in r²SCAN+rVV10, 0.33 (29%) in optB88-vdW and 0.29 (25%) in RPBE. In rev-vdW-DF2, all of them were too strong. RPBE's error is mostly that of NH₃ and two alkanes, which it binds too weakly or not at all. In rev-vdW-DF2, 7 differences between them of over 0.2 eV (0.61 on average) were 25% off, and 100% had the right sign. So rev-vdW-DF2 missed our pass mark (0.2 eV and 25%, with differences under 50% off and 85% right in sign). Trends between faces are barely tested. No measured case had a halogen, a precursor or a large ligand, or was on Mo or a compound.", "That check is of clean faces. Among spectators only two values were checked, water's binding among O on Ru and CO's barrier to burning among O on Rh (with 0.44 of a layer, against the measured 0.5), and the mean absolute error was 0.18 eV (20% of the mean size) in rev-vdW-DF2, 0.33 (37%) in r²SCAN+rVV10, 0.18 (21%) in optB88-vdW and 0.27 (30%) in RPBE. These are too few for a pass.", "A lower arrangement may exist. A fragment that is no step's reactant has seldom had such a start.", "Of 161 random states and tops on covered faces, a search twice as long from another seed found one lower by over 0.1 eV for 29 (18%), by 1.12 eV at most, and only a higher one for 25. It found one for 1 of the 2 that had none.", "In 14 random cases with no spin in the narrower cells, VASP's r²SCAN+rVV10 gave the saddles' heights over their two ends within 0.008 eV of this program's on average (1.0% of their mean size), and 0.04 eV at worst."], "search": "The learned potential PET-MAD relaxed 73 starts, and then 32 changes to the lowest. Another learned potential relaxed the lowest again. DFT relaxed 4 of the proposed structures.", "reaction": "I(g) → I*", "its_energy_eV": {"covered": {"rev-vdW-DF2": -3.64, "r²SCAN+rVV10": -3.81, "optB88-vdW": -3.6, "RPBE": -2.91, "range": "0.90 eV, 26% of their mean size (0.21 eV without RPBE)", "signs": "agree"}, "clean": {"rev-vdW-DF2": -3.7, "r²SCAN+rVV10": -3.9, "optB88-vdW": -3.61, "RPBE": -2.98}}, "rise_from_the_clean_face_eV": {"rev-vdW-DF2": 0.06, "r²SCAN+rVV10": 0.09, "optB88-vdW": 0.01, "RPBE": 0.07, "range": "0.08 eV, of values near zero (0.08 eV without RPBE)", "signs": "too near zero to tell"}, "in_rev-vdW-DF2": {"bonded": "I to 3 Ru", "bonded_on_the_clean_face": "I to 3 Ru", "bonds_to_the_slab_Å": {"I1–Ru(s)": [2.75, 2.75, 2.75]}, "bader_charge_e": -0.22, "work_function_eV": {"the_layer_alone": 3.85, "with_it": 3.78}, "wavenumbers_cm-1": "62 64 123", "to_the_nearest_spectators_Å": ["I1–H(l) 3.71", "I1–H(l) 4.56"], "structure_Å": "I1 0.00 0.00 2.12; Ru(s) 0.00 -1.59 -0.12; Ru(s) -1.37 0.79 -0.12; Ru(s) 1.37 0.80 -0.12; H(l) 3.10 -2.04 2.09; H(l) -1.67 -4.23 1.85"}, "notes": ["Some of the clean face's values are from a cell of another width."], "run_times": ["a search for a fragment's layers with the learned potential PET-MAD (244 atoms): 5,777 s on 16 vCPUs (AMD EPYC).", "anneals by molecular dynamics, and relaxations with a learned potential, and not DFT (136 atoms): 109 s on one shared H100.", "relaxations with a learned potential, and not DFT, 2 runs (136 to 137 atoms): 1 to 2 s each on one shared H100.", "rev-vdW-DF2 relaxation of a slab in our DFT code, 8 runs (136 to 137 atoms): 215 to 1,037 s each on 16 vCPUs (AMD EPYC, Intel Xeon).", "rev-vdW-DF2 single point on a slab in our DFT code, with a search for lower electronic states, 4 runs (136 to 137 atoms): 92 to 1,454 s each on 16 vCPUs (AMD EPYC, Intel Xeon).", "a search for a fragment's poses with the learned potential PET-MAD (101 atoms): 86 s on 16 vCPUs (Intel Xeon).", "a search for a fragment's poses among spectators with the learned potential PET-MAD (137 atoms): 304 s on 16 vCPUs (Intel Xeon).", "r²SCAN+rVV10 single point on a slab in our DFT code, with a search for lower electronic states, 2 runs (136 to 137 atoms): 489 to 1,122 s each on 16 vCPUs (AMD EPYC, Intel Xeon).", "optB88-vdW single point on a slab in our DFT code, with a search for lower electronic states, 2 runs (136 to 137 atoms): 145 to 297 s each on 16 vCPUs (AMD EPYC, Intel Xeon).", "RPBE single point on a slab in our DFT code, with a search for lower electronic states, 2 runs (136 to 137 atoms): 117 to 443 s each on 16 vCPUs (AMD EPYC, Intel Xeon).", "rev-vdW-DF2 force constants of an adsorbate by finite differences in our DFT code (137 atoms): 225 s on 16 vCPUs (AMD EPYC)."]}